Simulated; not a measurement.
{"what": "Modifying a surface, as before an etch: H replaced by I, on 4H-SiC(000-1), with one H on each top C atom", "coverage": "6 exchanges in the cell, which is 6.1 per nm², or 1/2 for each (1×1) cell of the unreconstructed face", "series": "The coverage changes, through 1, 3, 6, 9 and 12 in the cell.", "method": "Plane-wave PAW DFT in our DFT code, with a smooth cutoff centred on 570 eV, a Γ-centred 3×3 mesh, a dipole correction, and Gaussian smearing of 0.02 eV, extrapolated to zero. Slabs and gases were relaxed in r²SCAN+rVV10. RPBE, rev-vdW-DF2 and HSE06 are single points on the r²SCAN+rVV10 structures and lattice, and of those only rev-vdW-DF2 has dispersion. The cell keeps the untreated lattice, so a modified layer can be strained. Energies have no zero-point, thermal or spin–orbit terms, and none is a barrier. Each slab's energy had a search for lower electronic states, spin-polarised ones included (a lighter one in HSE06). Each gas is the lowest of a few shapes, in each functional's own lowest spin, which needn't be the measured ground state.", "starting_surface": "C₄₈H₂₄Si₄₈, over 98.3 Å². The slab was cut from the bulk crystal, with 4 bilayers and an H-capped back. The lowest bilayer and its H are held. It ends on a hexagonally stacked bilayer, which is one of this polytype's two sorts of terrace.", "search": "Basin hopping with short anneals, on the learned potentials PET-MAD-XS and PET-MAD-S (1.6), which have no spin, tried 10,357 structures, with the added atoms on the surface, in its bonds and beneath it. The lowest structures at a lower coverage (repeated at other sites) and with other added elements were also tried here, first on a learned potential. The surface's own atoms could move, but none was added or lost beyond the exchange, which fixes only the net composition. A structure didn't count if a molecule had come off (but for a hydride that hydrogen bonds hold), if two like added atoms had bonded, if one lay among the held atoms, or if it stood over 6 Å above the starting top. DFT calculated 14 of them and relaxed 5, with PET-MAD-S choosing the optimiser's steps. The lowest in this cell needn't be the real surface's form, nor one that it can reach.", "known_errors": "This kind's check against measurements passed for structures, and missed for energies and levels. In r²SCAN+rVV10, 25 bond lengths of adatoms on metals, Si and Ge were off by a mean 1.3% (0.03 Å), and the commonest site was right in all 30 layers, though for I on Ni(100) the lowest structure was a rebuilt one, and not the measured overlayer. It overbound H, O, Cl and I on metals by a mean 12% of the bond to the free atom (0.41 eV in 14 cases, against a mark of 8%), and by 28% in the four with a halogen. On those 14, rev-vdW-DF2 erred by 12% and RPBE by 5%. They take the lowest calculated coverage, which can be below the measured one. In r²SCAN+rVV10, eight changes of a work function, ionisation energy or electron affinity were off by a mean 38% (0.51 eV, against a mark of 25%), and 11 of 12 measured signs were right. The largest error was 87% (2.6 eV), for O on diamond, where the search found a rebuilt layer that the real surface needn't have. No binding energy was checked on a semiconductor. Against nine measured enthalpies of reactions among main-group gases, the bare electronic energies were off by a mean 2% (0.16 eV) in r²SCAN+rVV10, 8% in RPBE, 5% in rev-vdW-DF2 and 2% in HSE06. Against four of tungsten's fluorides, which also lack spin–orbit coupling, r²SCAN+rVV10 overbound by a mean 7% (0.9 eV). Removal energies haven't been checked against measurements, and aren't etch rates. They can jump by several eV between coverages, with how well the hole heals. Of about 1,600 whose remaining atoms another calculation also reached, a fifth were over 10% lower with the rest in its lowest known form. RPBE's removal energies can be far below the others'. In one test each on Si, TiN and HfO₂, relaxing the slabs in RPBE at its own volume raised them by 1, 5 and 19% (up to 0.65 eV), which closed under a fifth of that difference. A second search, twice as hard and from another seed, ended over 0.05 eV a cell above or below the first in 3 of 78 plain overlayers, and in 33 of 76 rebuilt layers. Those 33 differed by a median 3% of the mean reaction energy (0.04 eV), and four by over 10%. On the same structures and one k-point, VASP differed from our DFT code by a mean 0.7% in both 173 reaction energies (0.01 eV) and 100 removal energies (0.03 eV).", "lowest_structure_in_r²SCAN+rVV10": "The added atoms lie on the surface, and break none of its back bonds.", "reaction_energies_eV (negative is downhill)": [{"reaction": "H(surface) + HI(g) → I(surface) + H₂(g)", "mean_from_the_starting_surface": {"r²SCAN+rVV10": 0.77, "RPBE": 1.27, "rev-vdW-DF2": 0.67, "HSE06": 1.14}, "methods_on_its_sign": "they agree", "mean_from_3_to_6_in_the_cell": {"r²SCAN+rVV10": 1.26, "RPBE": 1.81, "rev-vdW-DF2": 1.14, "HSE06": 1.64}}, {"reaction": "H(surface) + 1/2 I₂(g) → I(surface) + 1/2 H₂(g)", "mean_from_the_starting_surface": {"r²SCAN+rVV10": 0.72, "RPBE": 1.23, "rev-vdW-DF2": 0.66, "HSE06": 1.06}, "methods_on_its_sign": "they agree"}], "taking_off_an_atom": {"about": "The energy to take one atom of the surface into the gas, alone or with ligands from within 5 Å. PET-MAD-S ranked up to 12 unlike atoms that have enough within that reach, mostly with only their own and the nearest others, and DFT relaxed what the easiest of those left behind. That had no further search, so each value is an upper bound on its reaction's energy in this cell. A lone atom was taken from a modified site. Bonds and moves are net changes, since a like atom can drop into the hole. Only these products were tried.", "from_this_surface": [{"leaves_as": "SiI₄(g)", "its_unpaired_electrons_in_r²SCAN+rVV10": 0, "energy_eV": {"r²SCAN+rVV10": 4.33, "RPBE": 0.95, "rev-vdW-DF2": 4.16, "HSE06": 3.25}, "methods_on_the_sign": "they agree", "bonds_cut": {"C–Si": 4, "C–I": 4}, "net_bonds_gained_by_the_rest": {"C–C": 3, "C–Si": -2}, "its_ligands": "It had none of its 4 ligands, and took 4 from other atoms.", "atoms_tried": 1, "largest_move_of_the_rest_Å": 2.41}], "from_the_starting_surface": [{"leaves_as": "Si(g)", "its_unpaired_electrons_in_r²SCAN+rVV10": 2, "energy_eV": {"r²SCAN+rVV10": 12.43, "RPBE": 11.65, "rev-vdW-DF2": 12.36, "HSE06": 12.65}, "methods_on_the_sign": "they agree", "bonds_cut": {"C–Si": 4}, "atoms_tried": 1, "largest_move_of_the_rest_Å": 0.59, "with_the_rest_in_its_lowest_known_form": {"about": "Another calculation reached a lower structure of the remaining atoms, by taking SiH₄ off the surface with added H (4 in the cell). Getting there from this one may take several hops, which weren't calculated.", "energy_eV": {"r²SCAN+rVV10": 11.87, "RPBE": 10.19, "rev-vdW-DF2": 10.94, "HSE06": 11.71}}}], "gave_no_value": ["CI₄"]}, "the_modified_layer": {"about": "All in r²SCAN+rVV10, as means over each group. For the surface's own atoms, two numbers are the values before and after the modification. Bonds are judged by distance. A back bond joins two of the starting surface's atoms, other than H and terminal groups, and counts as broken once it's 25% longer or another atom has gone into it. ICOHP (more negative for a stronger covalent bond, and not a bond energy) and the bond order ICOBI come from our DFT code's own, still provisional projection, and compare only between bonds of the same elements. Bader's charges are left out where their basins are in doubt. Löwdin's depend on the projection, and show only trends.", "added_atoms": [{"atoms": "6 I, bonded to 1 C", "height_over_those_Å": 2.15, "Bader_charge_e": 0.04, "Löwdin_charge_e": 0.1, "I–C": {"length_Å": 2.202, "ICOHP_eV": -4.71, "ICOBI": 0.9}}], "lowest_and_highest_added_atom_over_the_starting_top_Å": [1.07, 1.07], "mean_distance_to_the_nearest_like_added_atom_Å": {"I": 3.57}, "the_surface's_atoms": [{"atoms": "6 C, bonded to 1 I of the added atoms", "rise_Å": 0.02, "Bader_charge_e": [-2.19, -2.24], "change_of_Löwdin_charge_e": 0.12, "back_bonds_an_atom": {"before": 3.0, "kept": 3.0}, "kept_back_bonds": {"to": "Si", "length_Å": [1.873, 1.883], "ICOHP_eV": [-7.27, -7.31], "ICOBI": [0.843, 0.835]}}], "broken_back_bonds_in_the_cell": 0}, "levels_eV": {"about": "The edges are the highest filled and lowest empty levels on the mesh, from the vacuum over the top face. The whole slab's are often states of its untreated back, so the upper half's take only levels with a third or more of their weight above about the starting slab's middle, and can jump by 1 eV or more as a level crosses that share. They are a thin slab's, which may be surface states, and aren't the bulk's ionisation energy or electron affinity.", "edges": {"r²SCAN+rVV10": {"before": {"whole_slab": [-4.09, -1.16], "upper_half": [-4.09, -1.16]}, "after": {"whole_slab": [-4.75, -2.78], "upper_half": [-4.75, -2.78]}}, "HSE06": {"before": {"whole_slab": [-4.46, -0.96], "upper_half": [-4.46, -0.96]}, "after": {"whole_slab": [-5.11, -2.47], "upper_half": [-5.11, -2.47]}}}, "rise_of_the_vacuum_level_over_the_held_atoms'_potential": {"r²SCAN+rVV10": 1.33, "RPBE": 1.22, "rev-vdW-DF2": 1.18, "HSE06": 1.29}}, "other_structures": {"others_that_r²SCAN+rVV10_relaxed_to_within_0.01_to_0.2_eV_a_cell": 0, "some_with_other_sites_or_bonds (which needn't be the next lowest)": [{"r²SCAN+rVV10_energy_above_this_one_eV_a_cell": 1.75, "added_atoms": "5 I bonded to 1 C; 1 I bonded to 1 Si. Broken bonds of the surface's own: 1. New ones: 1."}]}, "structure": {"about": "Relaxed in r²SCAN+rVV10, in Cartesian Å, and without its 72 deepest atoms.", "cell": [[10.652, 0.0, 0.0], [-5.326, 9.225, 0.0], [0.0, 0.0, 30.0]], "added": ["I 2.23 7.44 13.81", "I 7.55 1.78 13.81", "I 3.09 1.79 13.81", "I -2.23 7.43 13.81", "I 5.33 5.65 13.81", "I 0.00 3.58 13.81"], "others": ["H 10.65 0.00 12.84", "H 2.68 4.65 12.69", "H 8.01 4.58 12.69", "H 5.29 0.00 12.69", "H 0.00 6.15 12.64", "H 5.33 3.08 12.64", "C 10.65 0.00 11.74", "C 0.00 3.12 11.66", "C 2.70 1.56 11.66", "C 2.62 7.67 11.66", "C 7.95 1.56 11.66", "C -2.63 7.66 11.66", "C 5.33 6.11 11.66", "C 2.67 4.62 11.59", "C 8.00 4.60 11.59", "C 5.31 0.00 11.59", "C 0.00 6.15 11.54", "C 5.33 3.08 11.54", "Si 4.43 7.68 11.15", "Si 9.76 1.54 11.15", "Si 1.78 0.00 11.15", "Si 1.79 3.10 11.06", "Si 7.08 0.00 11.06", "Si 7.11 6.13 11.06", "Si 7.09 3.09 10.99", "Si -0.90 4.63 10.99", "Si 1.76 6.13 10.99", "Si 4.43 4.59 10.99", "Si -0.86 7.69 10.99", "Si 4.46 1.54 10.99", "C 1.78 0.00 9.22", "C 4.43 7.68 9.22", "C 9.76 1.54 9.22", "C 1.77 3.07 9.16", "C 7.11 0.00 9.16", "C 7.10 6.16 9.16", "C 7.10 3.08 9.11", "C -0.89 4.61 9.11", "C -0.89 7.69 9.11", "C 1.78 6.15 9.11", "C 4.44 1.54 9.11", "C 4.44 4.61 9.11"]}, "second_code": {"method": "r²SCAN+rVV10 single points on the same structures, in our DFT code and in VASP (600 eV), in eV. Both use one k-point, so they compare the codes and aren't converged values.", "H(surface) + HI(g) → I(surface) + H₂(g)": {"our DFT code": 0.76, "VASP": 0.78}, "taking off SiI₄(g)": {"our DFT code": 4.36, "VASP": 4.36}}, "run_times": ["r²SCAN+rVV10 relaxation of the starting surface in our DFT code, with other functionals' single points (120 atoms): 1,054 s on 16 vCPUs (Intel Xeon).", "r²SCAN+rVV10 relaxations of a gas in our DFT code, with other functionals' single points, 5 runs (1 to 5 atoms): 29 to 588 s each on 8 vCPUs (AMD EPYC).", "relaxations with the treatment undone, on the learned potential PET-MAD-S (1.6): 121 s on 16 vCPUs (AMD EPYC).", "r²SCAN+rVV10 relaxations of the surfaces that products leave behind, in our DFT code, with other functionals' single points, 3 runs (115 to 119 atoms): 437 to 2,658 s each on 16 vCPUs (Intel Xeon, Intel Xeon 6975P-C).", "HSE06 single points in our DFT code, from r²SCAN+rVV10's states, 2 runs (115 to 120 atoms): 54 to 67 s each on one H100.", "basin hopping on the learned potentials PET-MAD-XS and PET-MAD-S (1.6), 2 runs (120 atoms): 1,239 to 1,602 s each on 16 vCPUs (AMD EPYC).", "r²SCAN+rVV10 relaxations of a coverage's candidates in our DFT code, with other functionals' single points (120 atoms): 3,421 s on 16 vCPUs (Intel Xeon Platinum 8488C).", "relaxations with a learned potential, and not DFT (120 atoms): 1 s on one shared H100.", "single point with r²SCAN+rVV10 in our DFT code, 3 runs (115 to 120 atoms): 58 to 184 s each on 16 vCPUs (AMD EPYC 9755, Intel Xeon, Intel Xeon 6975P-C)."]}